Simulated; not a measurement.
{"formula": "Ru3Al2Si3", "space_group": "P-1", "property": "spin–orbit splittings at the band edges", "method": {"name": "r²SCAN with spin–orbit coupling", "program": "dft", "known_error": "In our tests on 11 semiconductors with no atom heavier than tellurium, r²SCAN's split-off energies were typically 5% under the measured ones (in Carrier and Wei, arXiv:cond-mat/0403409), while its gaps are usually too narrow, and its spin splittings have had only one test against measurement (Sakano et al., arXiv:1205.3005)."}, "notes": ["The bands, and so the gap, were made self-consistent with spin–orbit coupling, with no atom moved.", "The crystal has an inversion, which with time reversal keeps every level twofold, so no band's spins are split.", "Coordinates of k are in the reciprocal axes of the conventional cell.", "The remaining notes are on the crystal's structure and ground state.", "In an intermetallic compound, boride, carbide or silicide of a transition metal, the gap in r²SCAN can be too wide as well as too narrow."], "structure": {"cell": {"a": 4.756, "b": 6.635, "c": 7.817, "alpha": 102.7, "beta": 106.35, "gamma": 100.59}, "sites": [["Ru", "2i", 0.0399, 0.2886, 0.4217], ["Ru", "2i", 0.1372, 0.32, 0.0571], ["Ru", "2i", 0.3683, 0.0269, 0.2343], ["Al", "2i", 0.048, 0.643, 0.2681], ["Al", "2i", 0.4219, 0.6749, 0.0592], ["Si", "2i", 0.1891, 0.9771, 0.8884], ["Si", "2i", 0.2657, 0.0253, 0.5227], ["Si", "2i", 0.4589, 0.5848, 0.6484]], "relaxed_in": "r²SCAN", "starting_structure": "a guess, made by putting other elements into another crystal's structure, and relaxing or resizing it with learned potentials"}, "values": {"r²SCAN_gap_without_the_coupling_eV": 0.19, "r²SCAN_gap_with_the_coupling_eV": 0.19, "valence_top_at": "zone-boundary point k = (0, 0.5, 0)", "conduction_bottom_at": "zone-boundary point k = (0, 0.5, 0)", "valence_spin_splitting_meV": 0, "valence_spin_splitting_coefficient_α_eV_Å": 0, "conduction_spin_splitting_meV": 0, "conduction_spin_splitting_coefficient_α_eV_Å": 0}, "ground_state": {"method": "r²SCAN", "program": "dft", "energy_above_hull_meV_per_atom": 0, "magnetic_order": "none"}, "notes_on_the_results": {"notes": ["Without the coupling, neither edge is a threefold level that lies clear of the other bands, so no split-off energy is given."]}, "run_times": {"this_property": ["r²SCAN+SOC single point with band energies (16 atoms, 72 k-points, with a search for the band edges over many further k-points): 21 s on 16 vCPUs (AMD EPYC)."]}}